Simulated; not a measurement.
{"formula": "Na2CaHfS4", "space_group": "P2/m", "property": "electric field gradients and quadrupole couplings", "method": {"name": "r²SCAN", "program": "dft", "known_error": "In our tests on 74 crystals, 83 quadrupole couplings of various elements lay typically 10% from the measured ones, and within 25% four times in five, though small ones can be far off."}, "notes": ["The gradients are for atoms at rest. Vzz is the tensor's principal value of largest size. A coupling is the size of eQVzz/h, for the isotope's tabulated quadrupole moment Q (Stone, IAEA, INDC(NDS)-0833, 2021). A site's number counts its element's sites in the structure's order.", "Spin–orbit coupling is left out, which can move the gradients at and beside Hf. In our tests it moved some heavy elements' by next to nothing, and Bi's in Bi₂Se₃ by over half.", "The remaining notes are on the crystal's structure and ground state.", "The gap in r²SCAN is typically 20 to 30% too narrow, by our tests."], "caution": "Some of these results are doubtful; see the notes after them.", "values": {"sites": {"Na1": {"Vzz_1e21_V_per_m2": 0.185, "asymmetry": 0.18, "Vzz_axis": "along b", "isotope": "23Na", "quadrupole_coupling_size_MHz": 0.464, "highest_NQR_line_MHz": 0.233}, "Na2": {"Vzz_1e21_V_per_m2": -0.34, "asymmetry": 0.85, "Vzz_axis": "at 56° to its shortest bond (to S)", "isotope": "23Na", "quadrupole_coupling_size_MHz": 0.861, "highest_NQR_line_MHz": 0.479}, "Ca": {"Vzz_1e21_V_per_m2": 1.25, "asymmetry": 0.7, "isotope": "43Ca", "quadrupole_coupling_size_MHz": 1.24, "highest_NQR_line_MHz": 0.251}, "Hf": {"Vzz_1e21_V_per_m2": -18.0, "asymmetry": 0.27, "isotope": "177Hf", "quadrupole_coupling_size_MHz": 1463, "highest_NQR_line_MHz": 311}, "S1": {"Vzz_1e21_V_per_m2": 2.78, "asymmetry": 0.58, "isotope": "33S", "quadrupole_coupling_size_MHz": 4.66, "highest_NQR_line_MHz": 2.46}, "S2": {"Vzz_1e21_V_per_m2": -4.89, "asymmetry": 0.35, "isotope": "33S", "quadrupole_coupling_size_MHz": 8.21, "highest_NQR_line_MHz": 4.19}}}, "structure": {"cell": {"a": 6.792, "b": 3.847, "c": 6.926, "beta": 108.32}, "sites": [["Na", "1a", 0, 0, 0], ["Na", "1e", 0.5, 0.5, 0], ["Ca", "1f", 0, 0.5, 0.5], ["Hf", "1g", 0.5, 0, 0.5], ["S", "2m", 0.2682, 0, 0.7242], ["S", "2n", 0.2797, 0.5, 0.2804]], "relaxed_in": "r²SCAN", "starting_structure": "a calculated one from the Alexandria database"}, "ground_state": {"method": "r²SCAN", "program": "dft", "energy_above_hull_meV_per_atom": 33, "magnetic_order": "none"}, "notes_on_the_results": {"notes": ["Where the asymmetry is near 1, Vzz's sign and axis say little."]}, "run_times": {"this_property": ["r²SCAN single point with electric field gradients (8 atoms, 240 k-points): 19 s on 4 vCPUs (Intel Xeon)."]}}